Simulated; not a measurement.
{"formula": "Pd6TeSe", "space_group": "Amm2", "property": "plasma frequency and Fermi velocity", "method": {"name": "r²SCAN", "program": "The DFT code and BoltzTraP2 26.3.1", "known_error": "In our tests on 28 metals, its plasma frequencies missed the measured ones by 13% in the median and were mostly too high, most of all in the magnets Fe and FeSn, at 1.7 and 2.6 times the measured."}, "notes": ["BoltzTraP2 interpolated the bands from 686 irreducible k-points. The sums over the Fermi surface are at 300 K, without spin–orbit coupling. The plasma frequency is Drude's, unscreened. All electrons are taken to have one mean free path λ, which isn't calculated. Correlations that make electrons heavier are left out."], "values": {"plasma_frequency_eV": 3.81, "rms_fermi_velocity_1e5_m_per_s": 4.56, "resistivity_times_mean_free_path_1e-16_ohm_m2": 16.1, "lowest_plasma_frequency_eV": 2.97, "highest_plasma_frequency_eV": 4.66, "resistivity_times_mean_free_path_along_best_axis_1e-16_ohm_m2": 11.4, "resistivity_times_mean_free_path_along_worst_axis_1e-16_ohm_m2": 25.2}, "structure": {"cell": {"a": 4.03, "b": 7.229, "c": 9.07}, "sites": [["Pd", "2a", 0, 0, 0], ["Pd", "2b", 0.5, 0, 0.2123], ["Pd", "4d", 0, 0.2048, 0.7195], ["Pd", "4e", 0.5, 0.2197, 0.4909], ["Te", "2a", 0, 0, 0.4078], ["Se", "2b", 0.5, 0, 0.8142]], "relaxed_in": "r²SCAN", "starting_structure": "a calculated one from the Alexandria database"}, "ground_state": {"method": "r²SCAN", "program": "dft", "energy_above_hull_meV_per_atom": 65, "magnetic_order": "none"}, "notes_on_the_results": {"notes": ["The plasma frequency is 4.66 eV along a, 3.62 along b and 2.97 along c, with a root mean square of 3.81. On their own k-mesh, these sums have 0.44 states per eV and atom at the Fermi level.", "The resistivity times λ is 11.4 × 10⁻¹⁶ Ω m² along a, 17.1 along b and 25.2 along c, with a harmonic mean of 16.1."]}, "run_times": {"this_property": ["r²SCAN single point with band energies (8 atoms, 336 k-points, bands at 100 k-points): 30 s on 4 vCPUs (AMD EPYC).", "r²SCAN single point with band energies, 4 runs (8 atoms, 336 k-points): from 20 s (bands at 275 k-points) to 35 s (bands at 686 k-points) on 16 vCPUs (AMD EPYC), summing to 99 s.", "BoltzTraP2, band interpolation and Boltzmann transport, 3 runs (8 atoms, 6 bands): from 7 s (100 irreducible k-points) to 14 s (686 irreducible k-points) on 4 vCPUs (Intel Xeon), summing to 32 s.", "Together these used 31 vCPU-minutes."]}}